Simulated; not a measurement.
{"formula": "Zr2CoSi2", "space_group": "C2/m", "property": "relaxed structure and formation energy", "method": {"name": "r²SCAN", "program": "dft", "known_error": "On magnetic metals in our tests, it missed measured formation enthalpies by 0.08 eV per atom and volumes by 2% on average."}, "notes": ["A learned potential took the relaxation's first steps, and DFT finished it. No distortion of lower symmetry was looked for, except any that an order of spins or orbitals brings, so the crystal may be unstable against one.", "The hull is built from a list of measured and predicted phases of these elements, in the same method. Most of those were relaxed by a learned potential and then loosely by DFT, which in a few left the potential's cell as it was.", "In our tests the cohesive energies of 22 transition metals missed by 0.4 eV per atom on average, and a compound carries its elements' errors in proportion.", "The states at the Fermi level are averaged over about 0.1 eV.", "A label such as Zr1 counts that element's sites, in the structure's order.", "The formation energy is relative to ω-Zr (lower in r²SCAN than its usual form), ferromagnetic fcc Co (lower in r²SCAN than its usual form) and diamond Si.", "Our list of phases has no other structure of this formula, so none was compared.", "r²SCAN puts the magnetic metals Cr, Fe and Co too low in energy beside many of their compounds, so one that has been made can seem unstable, most of all where that element is among its competing phases. In our tests, the formation energies of CoSb, Co₂P, Zr₂Co, HfCo₂, FeGe, FeSi and Cr₃Si lay about 0.1 to 0.2 eV per atom above measured ones, but those of Pt's alloys with Cr or Fe (CrPt₃, FePt, FePt₃ and Fe₃Pt) lay about as far below.", "r²SCAN can give a metal moments that are too large, or that the real one lacks, and can choose the wrong order."], "structure": {"cell": {"a": 9.845, "b": 3.911, "c": 9.452, "beta": 118.49}, "sites": [["Zr", "4i", 0.001, 0, 0.1744], ["Zr", "4i", 0.1869, 0, 0.6007], ["Co", "4i", 0.2754, 0, 0.1269], ["Si", "4i", 0.3549, 0, 0.9303], ["Si", "4i", 0.4876, 0, 0.6232]], "relaxed_in": "r²SCAN", "before_relaxation": {"source": "a calculated one from the Materials Project", "space_group": "C2/m", "cell": {"a": 9.883, "b": 3.893, "c": 9.457, "beta": 118.55}, "sites": [["Zr", "4i", 0.0008, 0, 0.1743], ["Zr", "4i", 0.1883, 0, 0.6005], ["Co", "4i", 0.2767, 0, 0.1258], ["Si", "4i", 0.3547, 0, 0.9292], ["Si", "4i", 0.4889, 0, 0.623]]}}, "values": {"formation_energy_eV_per_atom": -0.895, "energy_above_hull_meV_per_atom": 0, "cohesive_energy_eV_per_atom": 5.98, "band_gap_eV": 0.0, "states_at_fermi_level_per_eV_per_atom": 0.37, "unenhanced_sommerfeld_coefficient_mJ_per_K2_per_mol_of_atoms": 0.88, "density_g_per_cm3": 6.18, "volume_Å3_per_atom": 16.0, "magnetic_order": "antiferromagnetic", "kind_of_order_is_decided_in_this_method": true, "net_moment_μB_per_formula_unit": 0.0, "dimensions_of_bonding": 3, "is_polar": false, "nearest_neighbours_Å": {"Co–Si": 2.26, "Zr–Si": 2.7}, "neighbours": {"Zr1": "7 Si at 2.70 to 3.15 Å, 4 Co (2 at 2.83, 1 at 2.85 and 1 at 2.94 Å) and 5 Zr at 3.29 to 3.54 Å", "Zr2": "6 Si at 2.74 to 2.87 Å, 2 Co at 3.11 Å and 7 Zr at 3.24 to 3.54 Å", "Co": "4 Si (2 at 2.26, 1 at 2.33 and 1 at 2.40 Å), 6 Zr at 2.83 to 3.11 Å and 2 Co at 2.95 Å", "Si1": "3 Co (2 at 2.26 and 1 at 2.33 Å), 1 Si at 2.51 Å and 6 Zr at 2.74 to 3.15 Å", "Si2": "1 Co at 2.40 Å, 1 Si at 2.45 Å and 7 Zr at 2.70 to 2.87 Å"}, "lowest_mixture_of_other_formulas": [{"formula": "Zr3CoSi3", "space_group": "C2/m", "share_of_atoms": 0.7, "formation_energy_eV_per_atom": -0.921, "structure_is_from": "Alexandria"}, {"formula": "ZrCoSi", "space_group": "Pnma", "share_of_atoms": 0.3, "formation_energy_eV_per_atom": -0.814, "structure_is_from": "the Materials Project"}], "energy_above_that_mixture_meV_per_atom": -7}, "notes_on_the_results": {"notes": ["The relaxed crystal is itself among the listed phases, one from the Materials Project, and the Materials Project or the COD lists a sample in its space group."]}, "run_times": {"relaxation_and_ground_state": ["r²SCAN single point, 2 runs (10 atoms): 8 s (300 k-points, light settings) and 15 s (72 k-points, spin-polarised) on 4 vCPUs (AMD EPYC).", "r²SCAN single point, 18 runs (spin-polarised): from 11 s (10 atoms, 300 k-points, light settings) to 71 s (20 atoms, 150 k-points, light settings) on 16 vCPUs, summing to 11 min.", "r²SCAN relaxation, 2 runs (spin-polarised): 2.5 min (20 atoms, 128 k-points, 7 steps) and 2.8 min (10 atoms, 288 k-points, 8 steps) on 16 vCPUs (AMD EPYC).", "r²SCAN single point with band energies (20 atoms, 270 k-points, bands at 216 k-points, spin-polarised): 87 s on 16 vCPUs (AMD EPYC).", "Together these used 4.6 vCPU-hours."]}}